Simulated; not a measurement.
{"formula": "C26H20B2Br2N4O4", "space_group": "P-1", "property": "band gap", "method": {"name": "HSE06, without phonons or spin–orbit coupling, but for the values that name the coupling", "program": "dft", "known_error": ""}, "notes": ["Coordinates of k are in the reciprocal axes of the conventional cell."], "structure": {"cell": {"a": 6.681, "b": 9.455, "c": 10.499, "alpha": 113.14, "beta": 92.11, "gamma": 98.19}, "sites": [["C", "2i", 0.0058, 0.1953, 0.12], ["C", "2i", 0.0512, 0.7324, 0.7473], ["C", "2i", 0.0788, 0.0282, 0.5572], ["C", "2i", 0.0874, 0.7728, 0.3207], ["C", "2i", 0.103, 0.6372, 0.201], ["C", "2i", 0.1367, 0.8418, 0.9929], ["C", "2i", 0.2446, 0.697, 0.7243], ["C", "2i", 0.2474, 0.831, 0.4353], ["C", "2i", 0.2689, 0.5662, 0.1932], ["C", "2i", 0.3331, 0.8072, 0.9756], ["C", "2i", 0.3833, 0.7347, 0.8395], ["C", "2i", 0.4167, 0.7531, 0.4233], ["C", "2i", 0.4273, 0.6255, 0.305], ["H", "2i", 0.0195, 0.4061, 0.8826], ["H", "2i", 0.0932, 0.8989, 0.097], ["H", "2i", 0.1571, 0.1685, 0.1037], ["H", "2i", 0.2829, 0.4634, 0.1014], ["H", "2i", 0.2859, 0.6419, 0.6195], ["H", "2i", 0.2534, 0.1952, 0.8283], ["H", "2i", 0.443, 0.0209, 0.6939], ["H", "2i", 0.4418, 0.4326, 0.7057], ["H", "2i", 0.4656, 0.2009, 0.4901], ["H", "2i", 0.4646, 0.2914, 0.1779], ["B", "2i", 0.4893, 0.8494, 0.1056], ["O", "2i", 0.3424, 0.221, 0.9137], ["O", "2i", 0.4474, 0.9521, 0.2311], ["N", "2i", 0.071, 0.1548, 0.6735], ["N", "2i", 0.2396, 0.9566, 0.5504], ["Br", "2i", 0.146, 0.3225, 0.4078]], "relaxed_in": "r²SCAN+rVV10", "starting_structure": "a measured one from the Crystallography Open Database"}, "values": {"band_gap_eV": 1.86, "gap_type": "direct", "valence_top_at": "zone-boundary point k = (0.5, 0, −0.5)", "conduction_bottom_at": "zone-boundary point k = (0.5, 0, −0.5)", "least_direct_gap_eV": 1.86, "band_gap_with_spin_orbit_eV": 1.85}, "ground_state": {"method": "r²SCAN+rVV10", "program": "dft", "energy_above_hull_meV_per_atom": 272, "band_gap_eV": 1.26, "magnetic_order": "none"}, "notes_on_the_results": {"notes": ["The conduction bands are as low at the zone-boundary point k = (0.5, −0.5, 0), to within 0.01 eV.", "The gap with spin–orbit coupling is HSE06's, less the 0.01 eV that the coupling takes from the gap in r²SCAN on this structure.", "The remaining notes are on the crystal's structure and ground state.", "Its volume ends 8% smaller than in the measured structure from which it began. The calculation leaves out thermal and zero-point expansion."]}, "run_times": {"this_property": ["HSE06 single point with band energies (58 atoms, 18 k-points, bands at 6 k-points): 52 s on 32 vCPUs (Intel Xeon).", "r²SCAN single point, 2 runs (58 atoms): 9 s (24 k-points) and 18 s (72 k-points) on 16 vCPUs (AMD EPYC).", "r²SCAN single point with band energies, 2 runs (58 atoms, 24 k-points): 20 s (bands at 77 k-points) and 37 s (bands at 53 k-points) on 16 vCPUs.", "r²SCAN+SOC single point with band energies (58 atoms, 24 k-points, with a search for the band edges over many further k-points): 21 s on 16 vCPUs (AMD EPYC).", "Together these used 56 vCPU-minutes.", "Of these, the runs added for a study of the band edges with spin–orbit coupling (methods run: r²SCAN, r²SCAN+SOC) used 28 vCPU-minutes.", "A calculation may also rest on runs that weren't added for it."]}}